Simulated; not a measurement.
{"formula": "SrGa2Te4", "space_group": "I422", "property": "spin–orbit splittings at the band edges", "method": {"name": "r²SCAN with spin–orbit coupling", "program": "dft", "known_error": "In our tests on 11 semiconductors with no atom heavier than tellurium, r²SCAN's split-off energies were typically 5% under the measured ones (in Carrier and Wei, arXiv:cond-mat/0403409), while its gaps are usually too narrow, and its spin splittings have had only one test against measurement (Sakano et al., arXiv:1205.3005)."}, "notes": ["The bands, and so the gap, were made self-consistent with spin–orbit coupling, with no atom moved.", "Coordinates of k are in the reciprocal axes of the conventional cell.", "The remaining notes are on the crystal's structure and ground state.", "Without spin–orbit coupling, a narrow gap in r²SCAN+rVV10 of a compound of Sb, Te, Hg or Tl can be too wide as well as too narrow.", "With spin–orbit coupling a gap in r²SCAN+rVV10 is usually too narrow, so it needn't be nearer the real one than the gap without."], "caution": "Some of these results are doubtful; see the notes after them.", "structure": {"cell": {"a": 8.256, "c": 6.685}, "sites": [["Sr", "2a", 0, 0, 0], ["Ga", "4c", 0, 0.5, 0], ["Te", "8j", 0.1747, 0.6747, 0.25]], "relaxed_in": "r²SCAN+rVV10", "starting_structure": "a calculated one from the Materials Project"}, "values": {"r²SCAN_gap_without_the_coupling_eV": 0.57, "r²SCAN_gap_with_the_coupling_eV": 0.39, "valence_top_at": "Γ", "conduction_bottom_at": "zone-boundary point k = (1, 0, 0)", "valence_spin_splitting_meV": 0, "valence_spin_splitting_coefficient_α_eV_Å": 0.1, "conduction_spin_splitting_meV": 0, "conduction_spin_splitting_coefficient_α_eV_Å": 0.07}, "measured": ["Measured on SrGa2Te4 (I4/mcm): band gap 0.93 eV (powder, 295 K, diffuse reflectance)."], "ground_state": {"method": "r²SCAN+rVV10", "program": "dft", "energy_above_hull_meV_per_atom": 11, "magnetic_order": "none"}, "notes_on_the_results": {"notes": ["r²SCAN's gap with the coupling, 0.39 eV, is well under HSE06's with spin–orbit coupling, 0.71, which can make the spin splittings many times too large.", "Without the coupling, the valence edge at Γ has three levels within 291 meV. With it, the second pair of levels there lies 216 meV lower than the first, and the third 940 meV lower. The closest fit to one threefold level has a split-off energy of 801 meV. That doesn't count as a value, since without the coupling another level lies 555 meV lower, and the coupling here may be strong enough to mingle the two.", "Without the coupling, the conduction edge isn't a threefold level that lies clear of the other bands, so it gets no split-off energy.", "Spins at the valence edge: the band's two branches lie within 1 meV of each other. Near Γ they part by 2αk, with a linear coefficient α of 0.10 eV Å along [0 0 1] and under 0.05 across it. The spins point towards the point or away from it, in a radial pattern. Their component along any one axis makes up at most 62% of their squared length, with each direction of k weighted by its splitting squared. Rashba's pattern makes up 0% of the spins' squared length, with the same weights.", "Spins at the conduction edge: the band's two branches lie within 1 meV of each other. Near the zone-boundary point k = (1, 0, 0) they part by 2αk, with a linear coefficient α of 0.07 eV Å along [0 0 1] and next to nothing across it. The spins point towards the point or away from it, in a radial pattern. Their component along any one axis makes up at most 89% of their squared length, with each direction of k weighted by its splitting squared. Rashba's pattern makes up 0% of the spins' squared length, with the same weights.", "The remaining notes are on the crystal's structure and ground state.", "The crystal lies 11 meV per atom above another structure of this formula, a measured one (COD 1536651) in space group Cccm."]}, "run_times": {"this_property": ["r²SCAN single point, 2 runs (7 atoms): 6 s (45 k-points) and 11 s (192 k-points) on 4 vCPUs (AMD EPYC).", "r²SCAN single point with band energies, 2 runs (7 atoms, 96 k-points): 9 s (bands at 6 k-points) and 18 s (bands at 59 k-points) on 4 vCPUs (AMD EPYC).", "r²SCAN+SOC single point with band energies (7 atoms, 4×4×4 k-mesh, with a search for the band edges over many further k-points): 26 s on 16 vCPUs (AMD EPYC).", "Together these used 9.9 vCPU-minutes."]}}